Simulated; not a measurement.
{"formula": "Li4Np3VSe8", "space_group": "R-3m", "property": "Mössbauer parameters", "of": {"nucleus": "237Np"}, "method": {"name": "r²SCAN", "program": "dft", "known_error": "In our tests its isomer shifts missed 6 measured ones by 6 mm/s on average, of a range of 92."}, "notes": ["The parameters are for atoms at rest. They are calculated with harder PAW data than usual. Velocities are for the γ ray of 59.54 keV. The coupling is eQVzz, for the ground level's tabulated quadrupole moment Q of +3886 mb (Stone, IAEA, INDC(NDS)-0833, 2021).", "The isomer shift is against NpAl₂, from the density at the nucleus by a straight line that is fitted to the measured shifts of 6 sites. So few sites, of which only one is in a metal, make the known error itself unsure. The one of Np(VI) was missed by 16 mm/s when it was left out of the fit. We haven't compared this nucleus's calculated couplings with measured ones.", "Spin–orbit coupling is left out, which can move the gradients at and beside Np. In our tests it moved some heavy elements' by next to nothing, and Bi's in Bi₂Se₃ by over half.", "The gradients are those of the magnetic state, whose order, uneven filling of the orbitals or slight distortion can give a site a gradient or an asymmetry that the structure's symmetry forbids.", "The remaining notes are on the crystal's structure and ground state.", "A partly filled 5f shell has several states in r²SCAN, and a calculation can end in one that is up to 0.1 eV per atom above the lowest, with another gap and another ranking of the magnetic orders.", "The ground state's moments on neptunium are the spins alone, without the orbital moments that spin–orbit coupling brings. The real moments on neptunium, and their order, may be quite different, or they may vanish.", "Without a U, r²SCAN can turn an insulating sulfide or selenide with moments into a metal, as r²SCAN did GaV₄S₈ in our tests, though most such metals had no gap in HSE06 either.", "r²SCAN can give a metal moments that are too large, or that the real one lacks, and can choose the wrong order."], "caution": "The crystal's structure or ground state is in some doubt; see the notes after the results.", "structure": {"cell": {"a": 8.072, "c": 19.574}, "sites": [["Li", "3a", 0, 0, 0], ["Li", "9e", 0.5, 0, 0], ["Np", "9d", 0.5, 0, 0.5], ["V", "3b", 0, 0, 0.5], ["Se", "6c", 0, 0, 0.2538], ["Se", "18h", 0.1589, 0.8411, 0.5828]], "relaxed_in": "r²SCAN", "starting_structure": "a calculated one from the Alexandria database"}, "values": {"sites": {"Np": {"isomer_shift_mm_per_s": 13, "quadrupole_coupling_mm_per_s": null}}}, "ground_state": {"method": "r²SCAN", "program": "dft", "energy_above_hull_meV_per_atom": 22, "magnetic_order": "ferromagnetic", "kind_of_order_is_decided_in_this_method": false}, "notes_on_the_results": {"notes": ["At Np the calculation gives a quadrupole coupling eQVzz of +14.72 mm/s, from Vzz = +7.52 at 24° to its shortest bond (to Se) and η = 0.18, with Vzz in 10²¹ V/m².", "No quadrupole coupling is given as a value, since the f shell may be partly filled, and this calculation can't be relied on for which of its orbitals are filled.", "No hyperfine field is given, since at Np it usually comes mostly from the 5f electrons' orbital moment, which needs spin–orbit coupling.", "The remaining notes are on the crystal's structure and ground state.", "The magnetic order is undecided, since the lowest states are too close to rank with confidence.", "The ground state's Fermi level lies about 0.3 eV below a gap of about 0.8 eV, with 1 hole between them for every 16 atoms. r²SCAN puts the filled 5f levels of neptunium too high and the empty ones too low, which can close a gap, and then makes its magnetic order unreliable."]}, "run_times": {"this_property": ["r²SCAN single point with electric field gradients, 2 runs (16 atoms, spin-polarised, 800 eV cutoff): 4.5 min (8×8×8 k-mesh) and 4.5 min (6×6×6 k-mesh) on 16 vCPUs (Intel Xeon)."]}}